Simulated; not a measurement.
{"formula": "AlBr3", "space_group": "P2_1/c", "property": "relaxed structure and ground state", "method": {"name": "optB88-vdW", "program": "VASP 6.6.1", "in_general": "The crystal is relaxed with density functional theory in VASP, a plane-wave PAW code, using optB88-vdW, a nonlocal van der Waals functional, with spin. DFT starts from a learned potential's guess (PET-MAD or PET-OMat) where that lies near the starting structure, and from the starting structure too where the guess goes far. A few collinear magnetic orders are tried wherever a moment survives, and the relaxation keeps the starting symmetry unless such an order lowers it. All this is at 0 K, for perfectly ordered crystals, without zero-point energy, spin–orbit coupling or a Hubbard U. VASP gives the energies, forces and stresses, and our own optimiser moves the atoms and the cell, with the stress corrected for the finite cutoff."}, "structure": {"cell": {"a": 7.5, "b": 6.895, "c": 10.074, "beta": 96.77}, "sites": [["Al", "4e", 0.2018, 0.0959, 0.0499], ["Br", "4e", 0.0784, 0.5716, 0.346], ["Br", "4e", 0.2514, 0.0891, 0.506], ["Br", "4e", 0.4114, 0.5893, 0.6702]], "relaxed_in": "optB88-vdW", "starting_structure": "a measured one from the Crystallography Open Database", "before_relaxation": {"space_group": "P2_1/c", "cell": {"a": 7.525, "b": 7.095, "c": 10.301, "beta": 96.45}, "sites": [["Al", "4e", 0.1975, 0.0918, 0.0508], ["Br", "4e", 0.0815, 0.5686, 0.3537], ["Br", "4e", 0.2499, 0.1075, 0.5096], ["Br", "4e", 0.4007, 0.5847, 0.6676]]}}, "values": {"volume_Å3_per_atom": 32.33, "density_g_per_cm3": 3.42, "formation_energy_eV_per_atom": -1.132, "band_gap_eV": 3.74, "least_direct_gap_eV": 3.74, "magnetic_order": "none"}, "measured": ["Measured at 293 K: a = 7.525 Å, b = 7.095 Å, c = 10.301 Å and β = 96.45° (Acta Chemica Scandinavica, 1997; COD 1557154). The relaxed volume is 5.3% smaller. In the measured cell, the relaxed fractional coordinates put every atom within 0.14 Å of its measured place."], "notes_on_the_results": {"notes": ["Relaxed AlBr₃: space group P2_1/c, 16 atoms in the primitive cell, 32.33 Å³ per atom, 3.42 g/cm³", "Neighbours: Al has 4 Br (2 at 2.26, 1 at 2.44 and 1 at 2.46 Å) [AlBr₄ tetrahedron, angles 94 to 122°]. Br1 has 2 Al at 2.44 and 2.46 Å (86° apart). Br2 has 1 Al at 2.26 Å. Br3 has 1 Al at 2.26 Å. The shortest Al–Al distance is 3.35 Å.", "The strongest bonds, judged by their lengths, form separate Al₂Br₆ groups, and the shortest contact between those is Al–Br at 3.85 Å.", "Formation energy: −1.132 eV per atom, from fcc Al (space group Fm-3m) and solid Br₂ (space group Cmce).", "Magnetism: no moments survive from a start with parallel spins.", "Band gap (optB88-vdW): 3.74 eV, direct, at Γ."]}, "run_times": {"this_calculation": ["VASP, optB88-vdW single point (16 atoms, 12 k-points, spin-polarised, light settings): 51 s on 32 vCPUs (AMD EPYC).", "The learned potential PET-OMat, finite-difference Hessian to precondition DFT's relaxation, 2 runs (16 atoms): 8 s each on 4 vCPUs (Intel Xeon).", "VASP, optB88-vdW relaxation, 2 runs (16 atoms): 2.3 min (48 k-points, 3 steps) and 3.9 min (12 k-points, 8 steps) on 32 vCPUs (Intel Xeon).", "VASP, optB88-vdW single point with band energies (16 atoms, 18 k-points, bands at 74 k-points): 1.8 min on 32 vCPUs (AMD EPYC).", "Together these used 4.8 vCPU-hours."]}}